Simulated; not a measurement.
{"formula": "Li2Mo3S4", "space_group": "P1", "property": "band gap", "method": {"name": "HSE06, without phonons or spin–orbit coupling, but for the values that name the coupling", "program": "dft", "known_error": "In our tests on 150 semiconductors to which it gave 1 to 4 eV, HSE06 missed the measured gap by 0.3 eV on average, and was up to about 1 eV too narrow in ionic ones."}, "notes": ["HSE06's band edges were sought on its k-mesh, at points where the ground state's bands lie at or near their edges, and where its own levels pointed to a narrower gap. So a place that symmetry doesn't fix is usually taken from those bands, and is only rough.", "Coordinates of k are in the reciprocal axes of the conventional cell."], "values": {"band_gap_eV": 2.16, "gap_type": "indirect", "valence_top_at": "near k = (0.31, 0.17, 0.1)", "conduction_bottom_at": "near k = (−0.13, 0.47, 0.2)", "least_direct_gap_eV": 2.29, "least_direct_gap_at": "near k = (−0.07, 0.47, 0.17)", "band_gap_with_spin_orbit_eV": 2.15}, "structure": {"cell": {"a": 6.683, "b": 6.694, "c": 6.708, "alpha": 94.84, "beta": 95.37, "gamma": 94.25}, "sites": [["Li", "1a", 0, 0, 0], ["Li", "1a", 0.01, 0.4006, 0.3883], ["Li", "1a", 0.0663, 0.4918, 0.8783], ["Li", "1a", 0.5801, 0.4167, 0.0427], ["Mo", "1a", 0.2208, 0.9799, 0.4245], ["Mo", "1a", 0.3982, 0.6716, 0.5581], ["Mo", "1a", 0.4386, 0.0219, 0.7763], ["Mo", "1a", 0.5289, 0.8465, 0.2507], ["Mo", "1a", 0.5716, 0.1975, 0.4706], ["Mo", "1a", 0.7473, 0.8875, 0.6026], ["S", "1a", 0.1138, 0.8108, 0.7203], ["S", "1a", 0.1976, 0.652, 0.2221], ["S", "1a", 0.272, 0.3075, 0.6374], ["S", "1a", 0.3572, 0.1451, 0.1408], ["S", "1a", 0.6105, 0.7257, 0.8844], ["S", "1a", 0.696, 0.5617, 0.393], ["S", "1a", 0.7735, 0.2208, 0.8036], ["S", "1a", 0.8532, 0.0555, 0.3073]], "relaxed_in": "r²SCAN", "starting_structure": "a calculated one from the Alexandria database"}, "ground_state": {"method": "r²SCAN", "program": "dft", "energy_above_hull_meV_per_atom": 0, "band_gap_eV": 1.58, "magnetic_order": "none"}, "notes_on_the_results": {"notes": ["The gap with spin–orbit coupling is HSE06's, less the 0.01 eV that the coupling takes from the gap in r²SCAN on this structure."]}, "run_times": {"this_property": ["HSE06 single point with band energies (18 atoms, 36 k-points, bands at 13 k-points): 37 s on 16 vCPUs (AMD EPYC).", "r²SCAN+SOC single point with band energies (18 atoms, 36 k-points, with a search for the band edges over many further k-points): 66 s on 16 vCPUs (AMD EPYC).", "Together these used 27 vCPU-minutes.", "Of these, the runs added for a study of the band edges with spin–orbit coupling (methods run: r²SCAN+SOC) used 18 vCPU-minutes.", "A calculation may also rest on runs that weren't added for it."]}}